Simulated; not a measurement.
{"formula": "KRuO3", "space_group": "R-3", "property": "band gap", "method": {"name": "HSE06, without phonons or spin–orbit coupling", "program": "dft", "known_error": "In our one test on a magnet of a 4d or 5d metal HSE06's gap was about 2 eV wider than the measured one, and in 44 magnetic insulators of 3d metals it missed by 0.7 eV on average."}, "notes": ["HSE06's band edges were sought on its k-mesh, at points where the ground state's bands lie at or near their edges, and where its own levels pointed to a narrower gap. So a place that symmetry doesn't fix is usually taken from those bands, and is only rough.", "Coordinates of k are in the reciprocal axes of the conventional cell.", "The remaining notes are on the crystal's structure and ground state.", "r²SCAN can choose the wrong magnetic order, or give one to a crystal that really has none."], "caution": "The crystal's structure or ground state is in some doubt; see the notes after the results.", "structure": {"cell": {"a": 5.323, "c": 17.788}, "sites": [["K", "6c", 0, 0, 0.1414], ["Ru", "6c", 0, 0, 0.3352], ["O", "18f", 0.0037, 0.3952, 0.9402]], "relaxed_in": "r²SCAN", "starting_structure": "a calculated one from the Open Quantum Materials Database"}, "values": {"band_gap_eV": 2.2, "gap_type": "direct", "valence_top_at": "near k = (0.66, −0.33, 0.1)", "conduction_bottom_at": "near k = (0.66, −0.33, 0.1)", "least_direct_gap_eV": 2.2}, "ground_state": {"method": "r²SCAN", "program": "dft", "energy_above_hull_meV_per_atom": 31, "band_gap_eV": 0.9, "magnetic_order": "antiferromagnetic"}, "notes_on_the_results": {"notes": ["The conduction bands are as low at a point near k = (0.25, 0.25, 0), to within 0.01 eV.", "The remaining notes are on the crystal's structure and ground state.", "The crystal lies 31 meV per atom above another structure of this formula, one from our own calculations in space group P6_3/mmc.", "The ground state leaves out spin–orbit coupling, which is strong on Ru, and can change or remove the moments, and with them the order and any gap."]}, "run_times": {"this_property": ["HSE06 single point with band energies (10 atoms, 4×4×4 k-mesh, bands at 3 k-points, spin-polarised): 31 s on 16 vCPUs (AMD EPYC)."]}}